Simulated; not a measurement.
{"formula": "CoRh2Ir", "space_group": "I4/mmm", "property": "band gap", "method": {"name": "HSE06, without phonons or spin–orbit coupling", "program": "dft", "known_error": "In our tests HSE06 closed several narrow gaps, of up to 0.3 eV, and an optical one of 0.75 eV. A zero can also be false where the real crystal has a lower symmetry."}, "notes": ["The remaining notes are on the crystal's structure and ground state.", "r²SCAN puts the magnetic metals Cr, Fe and Co too low in energy beside many of their compounds, so one that has been made can seem unstable, most of all where that element is among its competing phases.", "r²SCAN can give a metal moments that are too large, or that the real one lacks, and can choose the wrong order."], "caution": "The crystal's structure or ground state is in some doubt; see the notes after the results.", "values": {"band_gap_eV": 0.0}, "structure": {"cell": {"a": 3.756, "c": 7.524}, "sites": [["Co", "2a", 0, 0, 0], ["Rh", "4d", 0, 0.5, 0.25], ["Ir", "2b", 0, 0, 0.5]], "relaxed_in": "r²SCAN", "starting_structure": "a calculated one from the Alexandria database"}, "ground_state": {"method": "r²SCAN", "program": "dft", "energy_above_hull_meV_per_atom": 41, "band_gap_eV": 0.0, "band_gap_with_spin_orbit_eV": 0.0, "magnetic_order": "antiferromagnetic"}, "notes_on_the_results": {"notes": ["The remaining notes are on the crystal's structure and ground state.", "In its magnetic order, a distortion strains the crystal by up to 0.3% and shifts atoms by up to 0.01 Å, which is averaged out in the structure that is given."]}, "run_times": {"this_property": ["HSE06 single point with band energies (8 atoms, 192 k-points, bands at 11 k-points, spin-polarised): 1.7 min on 16 vCPUs (AMD EPYC).", "HSE06 single point (8 atoms, 192 k-points, spin-polarised): 94 s on 16 vCPUs (AMD EPYC).", "Together these used 52 vCPU-minutes."]}}